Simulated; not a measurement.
{"material": "amorphous Al₀.₉Ta₀.₁O₁.₆ on InGaSb₂", "family": "amorphous insulators on silicon, germanium and other cubic channels", "design": {"channel": "InGaSb2", "host": "Al", "guest": "Ta", "share": 0.1, "nitrogen": 0}, "what": "band alignment of amorphous Al₀.₉Ta₀.₁O₁.₆ and InGaSb₂(001), as the mean of 10 stacks", "method": "A stack is periodic, with two abrupt interfaces on InGaSb₂(001), and has no native oxide, interlayer or hydrogen. No fixed charge is added. Both of the channel's faces end in Ga and In. The insulator has just enough extra anions to take the electrons of the faces' cut bonds. The channel is an unstrained, ordered cell of eight atoms, and not a random alloy. The insulator was melted and quenched between the faces by the learned potential PET-MAD, with every mass set to 25 u, under restraints that keep the channel whole, its back bonds free of anions, the anions apart and the film unpolarised. Then r²SCAN relaxed it for up to about eight steps at one k-point, with the channel's inner planes held, and lined up the two sides by the potentials at their atoms. The insulator's edges are medians over 6 cells of the glass alone, which PET-MAD quenched and r²SCAN relaxed. They are from PBE0 with 1/ε∞ of exact exchange, in one snapshot of PET-MAD's zero-point and 300 K vibrations. The channel's edges are HSE06's at r²SCAN's lattice, with the valence edge raised as spin–orbit coupling raises r²SCAN's. The code is our DFT code, but for the channel's lattice and spin–orbit shift and the glass's ε∞, which are VASP's. VASP is version 6.6.1, in our patched build r9 for the channel, and our patched build r10 for the permittivity. Stacks and cells of the glass are tested by their structures, with limits of our own, and those that fail are left out of the means. A stack fails if no chain of bonds leads through its insulator, if it holds a molecule of N₂, or if it partly crystallised. A cell of the glass fails for either of the last two reasons, and also counts as partly crystallised if neighbouring cations' bond-order vectors q₆ overlap by over 0.5 on average. One with a bond between two anions is also run in r²SCAN on 2×2×2 k-points, and fails unless it has a gap of at least 0.5 eV there. Any that fail several tests are counted under only one. The method's own check against measurements was made without these tests. In 4 of the 6 cells of the glass that count, the conduction edge passes over a different number of empty levels in the snapshot than at rest, so its shift with the vibrations is partly a change of level. PET-MAD gives forces in two ways, as the gradient of its energy and by a quicker direct prediction, which needn't agree with it. The glass alone was quenched with the gradient. The stacks, and the glasses in the method's own check against measurements, were quenched with the direct forces. On average, the middles of the stacks' films are 88% as dense as the glass. The optical permittivity is from r²SCAN in VASP.", "check_against_measurements": {"summary": "This method failed its check, against internal photoemission from one group on 12 channels and photoemission from seven groups on silicon. Between channels, a change in the insulator's conduction edge over the channel's valence edge was 0.68 eV off (root mean square), where 0.5 was allowed and predicting no change gives 0.70. A change of insulator was 0.69 eV off for electrons, against 0.64, and 0.87 for holes, against 0.92. Without silica, both were about twice as far off as predicting no change. Against internal photoemission, the conduction edges of insulators other than silica lay 0.5 eV too low on silicon, on average, and 0.5 eV too high on germanium. Barriers for holes were 0.7 eV too high on average, and Al₂O₃'s and HfO₂'s on silicon 0.9 to 2.3 eV too high. Nine of the alloy channels weren't compared, SiGe among them. The channel's gap, which the barrier for electrons subtracts, is unchecked, as are the density, the permittivity and the bonds.", "properties": {}}, "caveats": ["The potential feels no long-range field, and it sets where the ions near the interface end up, and so the interface's dipole. Melting eight pairs again in r²SCAN moved their mean barriers by up to 0.7 eV, and the standard errors leave that out.", "A stack has a gap if r²SCAN gives it over 0.3 eV at its one k-point. The others are averaged in, and the mean is unsound if they are the majority.", "By our own rule, a cell is partly crystallised if its cations' strongest Bragg peak is over half a perfect crystal's. Glassy ones have 0.15 to 0.4 of it, and some lie between.", "The hybrid's gaps of these glasses can miss those of real films by about 2 eV either way. Silica's is 9.9 eV against a measured 8.9 (Afanas'ev and Stesmans, 2000)."], "caution": "Some of these results are doubtful; see the notes after them.", "percent_of_stacks_with_a_gap": 100.0, "channel_gap_ev": 0.12, "values": {"electron_barrier_ev": 3.266, "hole_barrier_ev": 3.766, "insulator_gap_ev": 7.153, "density_g_cm3": 3.754, "optical_permittivity": 2.881}, "standard_errors_of_sampling": {"electron_barrier_ev": 0.165, "hole_barrier_ev": 0.177, "insulator_gap_ev": 0.056, "density_g_cm3": 0.049, "optical_permittivity": 0.034}, "standard_deviation_between_stacks_ev": 0.503, "with_the_glass_edges_from": {"r2scan": {"electron_barrier_ev": 2.39, "hole_barrier_ev": 2.009}, "hse06": {"electron_barrier_ev": 2.689, "hole_barrier_ev": 2.846}, "dielectric_dependent_pbe0_at_rest": {"electron_barrier_ev": 3.329, "hole_barrier_ev": 3.883}}, "tests_of_the_structures": {"stacks": {"calculated": 10, "passed": 10}, "cells_of_the_glass": {"calculated": 6, "passed": 6}}, "definitions": "The barrier for holes is the channel's valence edge less the insulator's, and that for electrons is the insulator's conduction edge less the channel's. By our own rule, the glass's valence edge passes over one filled level for every 20 anions, which in oxides usually puts it 0.2 to 0.7 eV under the highest, and with nitrogen can put it further. Its conduction edge passes over up to as many empty levels that are spread over fewer than ten atoms.", "notes_on_the_results": {"caveats": ["The channel has next to no gap in this calculation, and any that the real one has would lower the barrier for electrons."]}, "run_times": ["r²SCAN and HSE06 on the channel's crystal in our DFT code (8 atoms): 296 s on 16 vCPUs (Intel Xeon).", "melt and quench of the insulator on the channel with PET-MAD, 10 runs (292 atoms): 1,198 to 2,751 s each on 16 vCPUs (AMD EPYC).", "r²SCAN relaxation of the stack in our DFT code, 10 runs (292 atoms): 301 to 688 s each on 16 vCPUs (AMD EPYC, Intel Xeon).", "melt, quench and vibrations of the glass with PET-MAD, on its energy's gradient, 6 runs (120 atoms): 2,343 to 4,882 s each on 4 vCPUs (AMD EPYC, Intel Xeon).", "r²SCAN relaxation of the glass in our DFT code, 6 runs (120 atoms): 90 to 386 s each on 16 vCPUs (AMD EPYC, Intel Xeon).", "levels of the glass in our DFT code, once with HSE06 and twice with dielectric-dependent PBE0, 6 runs (120 atoms): 142 to 368 s each on 16 vCPUs (AMD EPYC)."]}